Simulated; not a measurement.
{"formula": "Pt2AuZn4", "space_group": "Cmmm", "property": "Bader charges", "method": {"name": "r²SCAN, with Bader's analysis of the density", "program": "our DFT code", "known_error": "In our tests on over 100 crystals, our DFT code's and VASP's mean charges of an element differed by 0.01 e in the median, and by about 0.3 e at most, in perchlorates, where our DFT code's match a calculation with all the electrons."}, "notes": ["A Bader charge is not an oxidation state: in a salt it's usually smaller, and in an alloy it also counts how the atoms share the space.", "Our own script averages the atoms' charges, and gives any maximum of the density on a bond between two like atoms of a non-metal or metalloid to those atoms.", "Electrons between the atoms, as in an electride, count as an atom's unless the density has a maximum there.", "The values leave out spin–orbit coupling."], "values": {"mean_charges_e": {"Pt": -0.85, "Au": -0.63, "Zn": 0.58}, "mean_basin_volumes_Å3": {"Pt": 20.0, "Au": 20.9, "Zn": 12.4}}, "structure": {"cell": {"a": 5.696, "b": 8.853, "c": 4.392}, "sites": [["Pt", "4i", 0, 0.2594, 0], ["Au", "2c", 0.5, 0, 0.5], ["Zn", "4f", 0.25, 0.25, 0.5], ["Zn", "4g", 0.223, 0, 0]], "relaxed_in": "r²SCAN", "starting_structure": "a calculated one from the Alexandria database"}, "ground_state": {"method": "r²SCAN", "program": "our DFT code", "energy_above_hull_meV_per_atom": 13, "magnetic_order": "none"}, "run_times": {"this_property": ["Our DFT code, r²SCAN single point with Bader charges (7 atoms, 768 k-points): 24 s on 4 vCPUs (AMD EPYC)."]}}